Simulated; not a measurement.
{"fragment": "Ru(CH2CHCHCH2)(PhEt)", "formula": "RuC12H16", "covered_by": "NH*, 10 in the cell, or 5.9 a nm²", "abbreviations": {"PhEt": "ethylbenzene, C8H10"}, "face": "Ru(10-15)", "about": "Part of a network of reactions for the thermal atomic layer deposition of Ru on itself. The slab was cut from the crystal at rev-vdW-DF2's lattice (a = 2.711, c = 4.276 Å), and is 7.2 Å thick, with its lowest 50% of atoms held. It has narrow (0001) terraces, between steps of both close-packed sorts. In rev-vdW-DF2's tests of this slab with Cl, CO and an adatom, a finer k-mesh than the energies' moved an energy of adsorption by up to 0.01 eV (0.6%), a wider cell (where the site was the same) by 0.01 eV (0.6%), and more held layers by 0.13 eV (7.0%), where the percentages are of those energies' mean size.", "method": "Plane-wave PAW DFT in our DFT code. rev-vdW-DF2 made the structures and vibrations, from starts that learned potentials proposed, and r²SCAN+rVV10, optB88-vdW and RPBE are single points on those structures. optB88-vdW is close kin to rev-vdW-DF2, so their agreement shows little. RPBE has no dispersion, so it binds large fragments too weakly, to the slab and to each other. A star marks what is adsorbed. Energies are electronic, with no zero-point energy unless they say so. PET-MAD ran with D3 dispersion. The slab is Ru100, with its lowest 50 atoms held, in a cell of 1.69 nm² by 27.5 Å, with a dipole correction. Its k-mesh is 2×2 shifted for structures and 2×2 shifted for energies, which are extrapolated from a Gaussian smearing of 0.2 eV. Each energy had a search for lower electronic states. rev-vdW-DF2's also tested for a magnet, and the other methods have spin only where it found one. In a bond or a structure the slab's atoms are marked (s) and the layer's (l), and z is from the slab's highest atom under the layer alone. Atoms count as bonded within 1.22 times the sum of their covalent radii plus 0.1 Å, and hollows of different stacking aren't told apart. Wavenumbers are with the slab held still, so by the reduced mass the stretch of a bond to one of its atoms is too low, by up to about half where that atom is much the lighter. The layer is held still too, so the stretch of a heavy atom's bond to one of its light atoms can be several times too low. The layer's copies are spectators, and whatever the equation names is added to them. Every structure has that same count, which stay whole on the slab but are arranged anew, and its energy is taken against the layer alone, as its own search arranged it, which needn't be the lowest way. What is added can squeeze the spectators into the rest of a small cell, which can cost more than on a wide face at this coverage. Only a metal atom that is added, bare or in a complex, may bond to spectators, and not if one of its ligands is their like. Any other bond to one counts as another species, and so as another step. Whether such a layer would form, or last at a process's temperature, isn't tested here.", "the_layer_alone_in_rev-vdW-DF2": {"copies_by_their_bonds": {"N to 3 Ru": 8, "N to 4 Ru": 2}}, "known_errors": ["Against 9 binding energies of H, O and small molecules on Ru, Rh and Ir, derived from measurements, the mean absolute error was 0.33 eV (29% of the mean size) in rev-vdW-DF2, 0.49 (43%) in r²SCAN+rVV10, 0.33 (29%) in optB88-vdW and 0.29 (25%) in RPBE. In rev-vdW-DF2, all of them were too strong. RPBE's error is mostly that of NH₃ and two alkanes, which it binds too weakly or not at all. In rev-vdW-DF2, 7 differences between them of over 0.2 eV (0.61 on average) were 25% off, and 100% had the right sign. So rev-vdW-DF2 missed our pass mark (0.2 eV and 25%, with differences under 50% off and 85% right in sign). Trends between faces are barely tested. No measured case had a halogen, a precursor or a large ligand, or was on Mo or a compound.", "In all 26 whole reactions that were checked against tabulated enthalpies (of metal halides, carbonyls and RuO₄), all four methods put the way from the gaseous precursor to the film too far uphill, by a mean 1.6 to 1.9 eV a molecule (47% to 57% of the mean size). Their spread doesn't show this error, and how it's shared among the steps is unknown.", "That check is of clean faces. Among spectators only two values were checked, water's binding among O on Ru and CO's barrier to burning among O on Rh (with 0.44 of a layer, against the measured 0.5), and the mean absolute error was 0.18 eV (20% of the mean size) in rev-vdW-DF2, 0.33 (37%) in r²SCAN+rVV10, 0.18 (21%) in optB88-vdW and 0.27 (30%) in RPBE. These are too few for a pass.", "A lower arrangement may exist. A fragment that is no step's reactant has seldom had such a start.", "Of 161 random states and tops on covered faces, a search twice as long from another seed found one lower by over 0.1 eV for 29 (18%), by 1.12 eV at most, and only a higher one for 25. It found one for 1 of the 2 that had none.", "In 14 random cases with no spin in the narrower cells, VASP's r²SCAN+rVV10 gave the saddles' heights over their two ends within 0.008 eV of this program's on average (1.0% of their mean size), and 0.04 eV at worst."], "search": "The learned potential PET-MAD relaxed 56 starts, and then 32 changes to the lowest. The starts brought the free molecule down onto the layer or into a hole in it, or took its poses from the clean face, so a lower form may lie behind a barrier. Some were set aside, as it broke up (3 starts). Another learned potential relaxed the lowest again. DFT relaxed 6 of the proposed structures. The given state is from one that was taken from the path of a step.", "reaction": "Ru(CH2CHCHCH2)(PhEt)(g) → Ru(CH2CHCHCH2)(PhEt)*", "its_energy_eV": {"covered": {"rev-vdW-DF2": -2.88, "r²SCAN+rVV10": -3.21, "optB88-vdW": -2.96, "RPBE": 0.21, "range": "3.42 eV, 148% of their mean size (0.33 eV without RPBE)", "signs": "differ, but only by RPBE's"}, "clean": {"rev-vdW-DF2": -5.05, "r²SCAN+rVV10": -5.55, "optB88-vdW": -4.97, "RPBE": -2.28}}, "entrance": "PET-MAD pressed the molecule through the layer onto the slab and lifted it off in several ways, and DFT relaxed only the highest point of the lowest one or two, with the height of its centre held and springs that keep its bonds from stretching far, which can raise it. A point whose layer then moved by over 0.8 Å is passed over, so the easiest way in may be lower. It lay 4.0 Å from the slab, and at -0.32 eV against the free molecule in rev-vdW-DF2. So no clear barrier over the gas was seen, but the potential may hide one further in.", "in_rev-vdW-DF2": {"bonded": "Ru to 5 Ru; C to 1 Ru (×6)", "bonded_on_the_clean_face": "Ru to 5 Ru; C to 1 Ru (×6)", "bonds_to_the_slab_Å": {"Ru1–Ru(s)": [2.54, 2.59, 2.66, 2.69, 2.72], "C2–Ru(s)": [2.17], "C5–Ru(s)": [2.19], "C7–Ru(s)": [2.17], "C22–Ru(s)": [2.42], "C24–Ru(s)": [2.3], "C26–Ru(s)": [2.19]}, "own_bonds_Å": {"C2–C5": 1.43, "C5–C7": 1.47, "Ru1–C9": 2.18, "C7–C9": 1.48, "C12–C16": 1.54, "Ru1–C19": 2.47, "C16–C19": 1.52, "C19–C20": 1.41, "C20–C22": 1.4, "C22–C24": 1.44, "C24–C26": 1.45, "Ru1–C28": 2.17, "C19–C28": 1.44, "C26–C28": 1.47}, "bader_charge_e": -0.64, "bader_charges_e": {"Ru1": 0.28, "C2": -0.16, "C5": -0.11, "C7": -0.1, "C9": -0.16, "C12": 0.03, "C16": 0.06, "C19": -0.07, "C20": -0.02, "C22": -0.09, "C24": -0.1, "C26": -0.12, "C28": -0.1}, "work_function_eV": {"the_layer_alone": 3.76, "with_it": 3.54}, "wavenumbers_cm-1": "47 75 79 88 104 112 127 135 164 176 202 215 228 237 285 319 342 351 379 396 434 457 468 482 498 573 586 637 673 697 714 728 759 771 815 837 843 853 859 884 886 913 944 973 977 989 998 1035 1045 1069 1120 1137 1149 1153 1215 1220 1277 1287 1317 1336 1353 1355 1358 1383 1410 1426 1432 1439 1441 1452 1465 2863 2933 2939 2946 2969 2992 3006 3007 3008 3010 3013 3021 3030 3040 3073 3090", "to_the_nearest_spectators_Å": ["H21–H(l) 1.72", "H3–H(l) 2.29", "C7–N(l) 2.90"]}, "notes_on_the_results": {"doubts": ["Ru(CH2CHCHCH2)(PhEt)* on the clean face has a ring that lies on the slab, and holds its Ru by only one carbon, so it's well on the way to splitting."]}, "run_times": ["a search for a fragment's layers with the learned potential PET-MAD (170 atoms): 4,888 s on 16 vCPUs (AMD EPYC).", "anneals by molecular dynamics, and relaxations with a learned potential, and not DFT (120 atoms): 128 s on one shared H100.", "relaxations with a learned potential, and not DFT, 2 runs (120 to 149 atoms): 1 to 3 s each on one shared H100.", "rev-vdW-DF2 relaxation of a slab in our DFT code, 11 runs (120 to 149 atoms): 234 to 1,924 s each on 16 vCPUs (AMD EPYC, Intel Xeon).", "rev-vdW-DF2 single point on a slab in our DFT code, with a search for lower electronic states, 7 runs (120 to 149 atoms): 76 to 1,351 s each on 16 vCPUs (AMD EPYC, Intel Xeon).", "a search for a fragment's poses with the learned potential PET-MAD (129 atoms): 3,362 s on 16 vCPUs (Intel Xeon).", "a search for a fragment's poses among spectators with the learned potential PET-MAD (149 atoms): 1,539 s on 16 vCPUs (AMD EPYC).", "r²SCAN+rVV10 single point on a slab in our DFT code, with a search for lower electronic states, 4 runs (120 to 149 atoms): 334 to 696 s each on 16 vCPUs (AMD EPYC, Intel Xeon).", "optB88-vdW single point on a slab in our DFT code, with a search for lower electronic states, 4 runs (120 to 149 atoms): 61 to 155 s each on 16 vCPUs (AMD EPYC, Intel Xeon).", "RPBE single point on a slab in our DFT code, with a search for lower electronic states, 4 runs (120 to 149 atoms): 97 to 282 s each on 16 vCPUs (AMD EPYC, Intel Xeon).", "rev-vdW-DF2 force constants of an adsorbate by finite differences in our DFT code, 5 runs (149 atoms): 1,364 to 2,444 s each on 16 vCPUs (AMD EPYC, Intel Xeon).", "rev-vdW-DF2 relaxation with a molecule's height held in our DFT code, with the learned potential PET-MAD choosing the steps, 2 runs (149 atoms): 489 to 582 s each on 16 vCPUs (AMD EPYC)."]}